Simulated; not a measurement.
{"formula": "Y8Ge3CTe4", "space_group": "R-3m", "property": "optical response and colour of a metal", "method": {"name": "r²SCAN+rVV10", "program": "dft", "known_error": "In our tests on 21 metals, its reflectance near 633 nm missed the measured one by 4 percentage points in the median, but by 19 to 28 in copper, TiN and AuAl₂, and in an earlier test by 38 in VN."}, "notes": ["The spectrum is that of independent particles, without local fields or spin–orbit coupling. The free electrons' damping isn't calculated, but taken as 0.1 eV. The transitions between bands are smeared by 0.1 eV, and their lifetimes, which would smooth peaks and dips, are left out.", "A reflectance is a flat surface's at normal incidence, and the colour is that of its mirror reflection in daylight. They and ε are means over polarisations. The film is free-standing and has that mean ε, and the sunlight is AM1.5G. The sphere is far smaller than the wavelength, and a value for a range is a mean over photon energy."], "caution": "Some of these results are doubtful; see the notes after them.", "structure": {"cell": {"a": 8.273, "c": 21.134}, "sites": [["Y", "6c", 0, 0, 0.2407], ["Y", "18h", 0.1559, 0.8441, 0.5687], ["Ge", "9d", 0.5, 0, 0.5], ["C", "3b", 0, 0, 0.5], ["Te", "3a", 0, 0, 0], ["Te", "9e", 0.5, 0, 0]], "relaxed_in": "r²SCAN+rVV10", "starting_structure": "a calculated one from the Alexandria database"}, "values": {"unscreened_plasma_energy_of_free_electrons_eV": null, "polarisation_of_plasmon_and_onset": "none, as they are those of the mean ε", "lowest_plasmon_eV": null, "interband_onset_eV": null, "reflectance_percent": {"450 nm": 34, "550 nm": 34, "633 nm": 38, "650 nm": 38}, "permittivity_at_633_nm": {"ε1": 6.6, "ε2": 11}, "interband_ε2": {"0.5 eV": 15, "0.75 eV": 9.7, "1 eV": 11, "1.25 eV": 11, "1.5 eV": 12, "2 eV": 10, "3 eV": 9.1, "5 eV": 10}, "colour_CIELAB": {"L*": 65, "a*": 4, "b*": 1, "C*": 4}, "sunlight_absorbed_by_an_opaque_piece_percent": 62, "daylight_through_a_10_nm_film_percent": 43, "width_of_hyperbolic_range_eV": 0.0, "absorption_of_a_small_sphere_in_water_um2_per_um3": {"400 to 700 nm": 13, "700 to 1350 nm": 5.2}, "mean_interband_ε2_from_800_to_2500_nm": 11}, "ground_state": {"method": "r²SCAN+rVV10", "program": "dft", "energy_above_hull_meV_per_atom": 42, "magnetic_order": "none"}, "notes_on_the_results": {"notes": ["In this method it is a semimetal, whose few free carriers depend on how the Fermi level is smeared. Their plasma energy comes out about 0.9 eV, which is too rough to count as a value, and the plasmon gets none either.", "Up to 8 eV, the mean ε₂ of the transitions between bands has local peaks of 12 at 1.6 eV and 11 at 5.2 eV. It is already over 1 at 0.3 eV, the lowest energy that is looked at, so no onset is given.", "The absorption of a small sphere of it in water has no strong, clear peak between 0.5 and 5 eV, but rises to 38 μm² per μm³ by 5 eV. The sphere's plasmon needs ε₁ near −3.5 and a small ε₂.", "From 6.13 eV to 6.43 eV, ε₁ is negative for one polarisation and positive for another, and that is the widest of several such stretches. But to count as hyperbolic it has to be larger in size than ε₂ in both, and no such range is 0.05 eV wide. Within that stretch it comes nearest at 6.28 eV, where ε is −1.8 + 7.4i across c and 0.27 + 7.1i along c.", "The remaining notes are on the crystal's structure and ground state.", "The ground state's bands, in r²SCAN+rVV10, touch or overlap only slightly, and that functional can close a real gap."]}, "run_times": {"this_property": ["r²SCAN+rVV10 single point with independent-particle optics (16 atoms, 162 k-points, 81-point k-mesh for the optics, 255 bands, k·p interpolation between the k-points): 29 s on 16 vCPUs (AMD EPYC)."]}}